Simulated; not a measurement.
{"formula": "Zn2TeSe", "space_group": "I-42d", "property": "lattice thermal conductivity", "of": {"temperature_K": 600}, "method": {"name": "the phonons' Boltzmann equation with three-phonon, four-phonon and isotope scattering, and wave-like tunnelling between branches, on forces from r²SCAN+rVV10", "program": "The DFT code, phono3py 4.13 and FourPhonon 1.3, with our own scripts for the force constants", "known_error": "In our tests near 300 K, some in PBEsol, crystals that were too anharmonic for this method or had imaginary modes came out at 0.3 to 4 times the measured value."}, "notes": ["Te and Se are ordered here on sites with like surroundings, over which a real sample may mix them at random. The conductivity is the ordered model's. Scattering by disorder is left out, so the disordered alloy's may be several times lower, above all where it mixes unlike masses.", "Wavevectors q are in the reciprocal axes of the conventional cell.", "The values leave out spin–orbit coupling.", "The remaining notes are on the crystal's structure and ground state.", "The gap in r²SCAN+rVV10 is typically 20 to 30% too narrow, by our tests.", "With spin–orbit coupling a gap in r²SCAN+rVV10 is usually too narrow, so it needn't be nearer the real one than the gap without."], "caution": "Some of these results are doubtful; see the notes after them.", "structure": {"cell": {"a": 5.861, "c": 11.712}, "sites": [["Zn", "8d", 0.274, 0.25, 0.125], ["Te", "4a", 0, 0, 0], ["Se", "4b", 0, 0, 0.5]], "relaxed_in": "r²SCAN+rVV10", "starting_structure": "a calculated one from the Alexandria database"}, "values": {"conductivity_W_per_m_K": null}, "ground_state": {"method": "r²SCAN+rVV10", "program": "dft", "energy_above_hull_meV_per_atom": 14, "magnetic_order": "none"}, "notes_on_the_results": {"notes": ["The conductivity isn't settled, since in displacements as large as thermal motion's at 600 K the cubic forces are 30.1% of the harmonic ones, and we trust force constants of the lattice at rest only up to 30%. Its phonons' widths are on average 2.6% of their frequencies. The fitted force constants give no imaginary phonon.", "The solution itself came to 5.09 W/(m K), as a mean over directions. That and the figures below may be far off, and count as no values. In our tests, crystals that were too anharmonic mostly came out at 0.4 to 0.9 times their measured conductivities, but CuI at 4 times. The force constants were fitted to the forces in 140 randomly displaced supercells, with Born charges found by perturbation theory with r²SCAN.", "By direction, the solution came to 5.09 W/(m K) in the plane of a and b, and 5.11 along c.", "The heat capacity is 1.63 MJ/(m³ K). In displacements as large as classical thermal motion's, the cubic forces are 30% of the harmonic ones. The strongest bonds set that figure, which says little of a loosely held atom. Over all the modes, most of which carry little heat, the phonons' widths are on average 2.6% of their frequencies, and would be 1.3% without four-phonon scattering. Four-phonon collisions make 25% of the scattering of those that carry the heat.", "Half of the heat is carried by phonons below 39 cm⁻¹, and nine tenths below 92, in a spectrum that reaches 235. Half is carried by free paths of over 53 nm, in modes that hold 1.1% of the heat capacity. Half is carried by phonons that are faster than 2.2 km/s, and half by those that live longer than 24 ps. These medians follow whichever modes still carry the heat, so more scattering can raise them.", "By frequency, in steps of 20 cm⁻¹ from zero, the shares of the heat are 21, 30, 26, 9, 6 and 4%, with 4% above 120. By branch, counted from the lowest at each wavevector, the first 6 carry 30, 25, 22, 2, 2 and 3%, and the other 18 together 17%.", "These are the 8 modes with the largest shares of the heat on this mesh of 1,210 wavevectors, each with its number of equivalent wavevectors, its frequency, speed and lifetime, and their joint share: branch 3 at q = (1/11, 0, 0), ×4, 20 cm⁻¹, 3.8 km/s, 110 ps, 4.0%; branch 3 at q = (1/11, 0, 1/5), ×8, 32 cm⁻¹, 4.1 km/s, 44 ps, 3.3%; branch 1 at q = (1/11, 0, 0), ×4, 13 cm⁻¹, 2.4 km/s, 220 ps, 3.2%; branch 1 at q = (1/11, 0, 1/5), ×8, 13 cm⁻¹, 1.7 km/s, 200 ps, 2.6%; branch 2 at q = (1/11, 0, 0), ×4, 13 cm⁻¹, 2.5 km/s, 170 ps, 2.6%; branch 3 at q = (0, 0, 1/5), ×2, 22 cm⁻¹, 3.8 km/s, 95 ps, 1.9%; branch 3 at q = (1/11, 1/11, 1/5), ×8, 41 cm⁻¹, 4.3 km/s, 27 ps, 1.9%; branch 2 at q = (1/11, 1/11, 1/5), ×8, 18 cm⁻¹, 2.0 km/s, 110 ps, 1.7%. The modes nearest Γ also stand for the longer waves that the mesh misses, so their shares, and those of the lowest frequencies, depend on the mesh. The four-phonon rates are sampled at random, so the lifetime and share of a mode that is scattered mostly that way can be far off.", "It would be 38% higher without four-phonon scattering, 1% higher with one isotope of each element, and 1% lower by relaxation times, which treat every collision as resisting the flow. Tunnelling between modes gives 4% of it, or 0.23 W/(m K), which is left out of the shares of the heat above. Tunnelling isn't calculated again for any figure in grains, with one isotope or without four-phonon scattering. Our own correction for the longest sound waves, which phono3py's mesh samples poorly, gives 12% of the conductivity. In grains of 100 nm, whose walls scatter every phonon, it is 3.05 W/(m K), or 60% as much.", "A separate calculation of its harmonic spectrum, by frozen waves, found no imaginary mode at its own wavevectors.", "The remaining notes are on the crystal's structure and ground state.", "Learned potentials relaxed some other structures of this formula and put them higher, and DFT didn't calculate them, so one may still be lower."]}, "run_times": {"this_property": ["Drawing of randomly displaced supercells: 1 s on 4 vCPUs (AMD EPYC).", "r²SCAN+rVV10 single point, 116 runs: from 7 s (32 atoms, 12 k-points) to 20 s (40 atoms, 12 k-points) on 16 vCPUs (AMD EPYC), summing to 24 min.", "r²SCAN+rVV10 single point, 28 runs (24 atoms): from 10 s (9 k-points) to 24 s (12 k-points) on 4 vCPUs, summing to 8.4 min.", "r²SCAN DFPT permittivity and Born charges with their ground state (8 atoms, 75 k-points, 7×7×7 k-mesh for the density and further k-points of its own for the field's response): 4.2 min on 4 vCPUs (Intel Xeon).", "phono3py and FourPhonon, phonon Boltzmann transport with three-phonon scattering and randomly sampled four-phonon processes, after a fit of force constants to given forces (8 atoms, 1,210 three-phonon q-points): 3.4 min on 16 vCPUs (Intel Xeon).", "Together these used 8.2 vCPU-hours."]}}